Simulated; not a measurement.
{"formula": "CaNi2(P2O7)2", "space_group": "P1", "property": "orbital make-up of the electronic states", "method": {"name": "r²SCAN+U (U = 2.4 eV on Ni), with Löwdin's projections of the states", "program": "our DFT code", "known_error": "In our tests on eleven compounds of Cr to Ni, VASP's U, which acts on other orbitals than our DFT code's, gave the d states 1 to 9 points more of the valence edge, in one made the lowest empty state another band's, and moved the d states' centre up by up to 0.4 eV and the anion's p down by up to 0.6 in the five where those were compared, while another choice of orbitals often changes a share by 10 to 60% of itself."}, "notes": ["Our DFT code projects the states on free atoms' orbitals, made orthogonal by Löwdin's method, and our own script averages over energy, so counts and shares are approximate.", "A shell's centre is the mean energy of the middle 80% of its filled states, over all its element's atoms, and its marks are the means around their 10% and 90% points. Its count includes its share of the bonds, so a formally empty shell has one too.", "What a shell has below the lowest energy that is counted, as in the 2s bands of N, O and F, is left out, so its count can be short.", "Energies are from the valence-band top, and states are counted down to −12 eV. A shell may have gaps between its marks, so its centre is a mean and needn't be a level. Weight in a distant band can pull a mark far out, and the centre too.", "The U lowers the filled states of the shell that it acts on and raises the empty ones, so these figures depend on its size.", "The shares of the highest filled and the lowest empty state are means over any states that are degenerate with them. Those within 0.3 eV can differ, since a flatter band nearby can outweigh that state.", "The rest of the states lies in shells that aren't named, such as most elements' outer s, or in no orbital, as between the atoms. Most metals' empty p shells aren't projected on, so their neighbours' counts and shares take in part of that weight.", "The empty d shell of Ca is projected on for the shares, and not for the counts.", "The d shell of Ca is wide enough to take in part of the neighbours' states, so its weight in the filled states can be too high.", "The remaining notes are on the crystal's structure and ground state.", "In our tests on oxides, the gap in r²SCAN with a U missed measured ones by 0.5 eV on average, and was about as often too wide as too narrow.", "r²SCAN+U can choose the wrong magnetic order, or give one to a crystal that really has none."], "caution": "The crystal's structure or ground state is in some doubt; see the notes after the results.", "values": {"filled_shells": {"Ni 3d": {"electrons_per_atom": 8.1, "centre_eV": -2.43, "lower_mark_eV": -5.2, "upper_mark_eV": -0.7}, "P 3p": {"electrons_per_atom": 1.1, "centre_eV": -5.3, "lower_mark_eV": -9.0, "upper_mark_eV": -2.1}, "O 2p": {"electrons_per_atom": 5.0, "centre_eV": -3.0, "lower_mark_eV": -6.7, "upper_mark_eV": -0.6}}, "shares_within_0.3_eV_of_the_valence_band_top_percent": {"O 2p": 84, "Ni 3d": 13, "Ca 3d": 1, "the rest": 2}, "shares_within_0.3_eV_of_the_conduction_band_bottom_percent": {"O 2p": 90, "Ni 3d": 8, "P 3p": 1, "the rest": 1}, "shares_of_the_highest_filled_state_percent": {"O 2p": 86, "Ni 3d": 12, "Ca 3d": 1, "the rest": 1}, "shares_of_the_lowest_empty_state_percent": {"O 2p": 95, "Ni 3d": 3, "P 3p": 1, "the rest": 2}}, "structure": {"cell": {"a": 6.425, "b": 6.437, "c": 6.544, "alpha": 67.09, "beta": 84.11, "gamma": 88.51}, "sites": [["Ca", "1a", -0.0119, -0.0012, -0.0087], ["Ni", "1a", 0.452, 0.971, 0.6439], ["Ni", "1a", 0.7405, 0.5503, 0.8487], ["P", "1a", 0.2318, 0.5103, 0.9634], ["P", "1a", 0.474, 0.0913, 0.1132], ["P", "1a", 0.7164, 0.4312, 0.3804], ["P", "1a", 0.9575, 0.0028, 0.5176], ["O", "1a", 0.002, 0.8919, 0.3572], ["O", "1a", 0.0542, 0.4479, 0.8618], ["O", "1a", 0.1385, 0.0213, 0.6416], ["O", "1a", 0.1497, 0.6483, 0.097], ["O", "1a", 0.3148, 0.2811, 0.1354], ["O", "1a", 0.3778, 0.0001, 0.9594], ["O", "1a", 0.4234, 0.6307, 0.8067], ["O", "1a", 0.49, 0.93, 0.3478], ["O", "1a", 0.511, 0.3007, 0.4856], ["O", "1a", 0.681, 0.2121, 0.9964], ["O", "1a", 0.7174, 0.6003, 0.1445], ["O", "1a", 0.7603, 0.5254, 0.5518], ["O", "1a", 0.7707, 0.9002, 0.6986], ["O", "1a", 0.8928, 0.2568, 0.372]], "relaxed_in": "r²SCAN+U (U = 2.4 eV on Ni)", "starting_structure": "a calculated one from the Alexandria database"}, "ground_state": {"method": "r²SCAN+U", "program": "our DFT code", "energy_above_hull_meV_per_atom": 109, "magnetic_order": "antiferromagnetic"}, "notes_on_the_results": {"notes": ["The remaining notes are on the crystal's structure and ground state.", "The electrons with a U may settle in several states, and this is the lowest that a search found in this cell."]}, "run_times": {"this_property": ["Our DFT code, r²SCAN+U single point with density of states, 2 runs (42 atoms, 80 k-points, 420-point k-mesh for the density of states, spin-polarised): 7.7 to 9.0 min each on 16 vCPUs (AMD EPYC).", "Of these, the runs added for the analysis of the shells (methods run: r²SCAN+U) used 2.0 vCPU-hours.", "Of these, the runs added for the analysis of the band edges (methods run: r²SCAN+U) used 2.4 vCPU-hours.", "A calculation may also rest on runs that weren't added for it."]}}